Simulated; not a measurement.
{"formula": "Y2Pd3Al9", "space_group": "C2/c", "property": "relaxed structure and formation energy", "method": {"name": "r²SCAN", "program": "dft", "known_error": "On alloys and other crystals with few anions or none in our tests, it missed measured formation enthalpies by 0.05 eV per atom and volumes by 1.5% on average. Its competing phases and elements may have used any of our builds. Put on one zero, their energies agreed within 0.13 meV per atom in nine of ten, but about one magnetic run in fifty ended in another state."}, "notes": ["A learned potential took the relaxation's first steps, and DFT finished it. No distortion of lower symmetry was looked for, except any that an order of spins or orbitals brings, so the crystal may be unstable against one.", "The hull is built from a list of measured and predicted phases of these elements, in the same method. Most of those were relaxed by a learned potential and then loosely by DFT, which in a few left the potential's cell as it was.", "In our tests the cohesive energies of 22 transition metals missed by 0.4 eV per atom on average, and a compound carries its elements' errors in proportion.", "The states at the Fermi level are averaged over about 0.1 eV.", "A label such as Pd1 counts that element's sites, in the structure's order.", "The formation energy is relative to hcp Y (ferromagnetic in r²SCAN, unlike the real metal; the moments lower that metal by about 40 meV per Y atom), fcc Pd (ferromagnetic in r²SCAN, unlike the real metal; the moments lower that metal by about 10 meV per Pd atom) and fcc Al."], "values": {"formation_energy_eV_per_atom": -0.722, "energy_above_hull_meV_per_atom": 15, "cohesive_energy_eV_per_atom": 4.5, "band_gap_eV": 0.0, "states_at_fermi_level_per_eV_per_atom": 0.44, "unenhanced_sommerfeld_coefficient_mJ_per_K2_per_mol_of_atoms": 1.03, "density_g_per_cm3": 5.17, "volume_Å3_per_atom": 16.97, "magnetic_order": "none", "dimensions_of_bonding": 3, "is_polar": false, "nearest_neighbours_Å": {"Pd–Al": 2.55, "Y–Al": 3.03}, "neighbours": {"Y": "11 Al at 3.03 to 3.17 Å and 6 Pd at 3.42 to 3.50 Å", "Pd1 and Pd2": "8 Al at 2.55 to 2.66 Å and 4 Y at 3.42 to 3.50 Å", "Al1 and Al3": "2 Pd at 2.55 to 2.57 Å, 6 Al at 2.74 to 2.88 Å and 2 Y at 3.10 to 3.17 Å", "Al2": "3 Pd (1 at 2.58 and 2 at 2.64 Å), 6 Al (5 at 2.77 to 2.93 and 1 at 3.29 Å) and 3 Y (2 at 3.06 and 1 at 3.07 Å)", "Al4": "3 Pd (1 at 2.60, 1 at 2.65 and 1 at 2.66 Å), 5 Al at 2.76 to 2.88 Å and 2 Y at 3.12 and 3.13 Å", "Al5": "3 Pd (1 at 2.60, 1 at 2.62 and 1 at 2.63 Å), 5 Al at 2.77 to 2.92 Å and 3 Y (1 at 3.03 and 2 at 3.04 Å)"}, "lowest_mixture_of_other_formulas": [{"formula": "Y4Pd9Al24", "space_group": "P-1", "share_of_atoms": 0.804, "formation_energy_eV_per_atom": -0.752, "structure_is_by_analogy": true}, {"formula": "Y3Pd2Al7", "space_group": "R-3m", "share_of_atoms": 0.112, "formation_energy_eV_per_atom": -0.747, "structure_is_from": "Alexandria"}, {"formula": "YAl2", "space_group": "Fd-3m", "share_of_atoms": 0.084, "formation_energy_eV_per_atom": -0.581, "structure_is_from": "the Materials Project"}], "energy_above_that_mixture_meV_per_atom": 15}, "structure": {"cell": {"a": 13.266, "b": 7.615, "c": 10.386, "beta": 115.05}, "sites": [["Y", "8f", 0.1696, 0.0841, 0.2499], ["Pd", "4c", 0.25, 0.25, 0], ["Pd", "8f", 0.0859, 0.2415, 0.5002], ["Al", "4e", 0, 0.373, 0.25], ["Al", "8f", 0.0585, 0.0841, 0.9246], ["Al", "8f", 0.1028, 0.3162, 0.7477], ["Al", "8f", 0.1014, 0.4154, 0.0551], ["Al", "8f", 0.2245, 0.4174, 0.4274]], "relaxed_in": "r²SCAN", "before_relaxation": {"source": "a calculated one from the Alexandria database", "space_group": "C2/c", "cell": {"a": 13.323, "b": 7.659, "c": 10.462, "beta": 114.96}, "sites": [["Y", "8f", 0.1692, 0.0839, 0.2501], ["Pd", "4c", 0.25, 0.25, 0], ["Pd", "8f", 0.0855, 0.2425, 0.4999], ["Al", "4e", 0, 0.3733, 0.25], ["Al", "8f", 0.0585, 0.0838, 0.9249], ["Al", "8f", 0.1032, 0.3152, 0.7481], ["Al", "8f", 0.1028, 0.4155, 0.0586], ["Al", "8f", 0.2247, 0.4171, 0.4268]]}}, "notes_on_the_results": {"notes": ["Another structure of this formula, one from the Materials Project in space group Cmcm, lies 1 meV per atom below the crystal, which counts as a tie, and has nearly the same volume.", "Weak moments appear on a coarse mesh of k-points, but the finest leaves only a net 0.53 μB in its cell of 28 atoms, which counts as a trace."]}, "run_times": {"relaxation_and_ground_state": ["The learned potential PET-MAD, first guess at the structure, which DFT may not use (28 atoms): 13 s on 4 vCPUs (AMD EPYC).", "r²SCAN single point (28 atoms, 18 k-points, spin-polarised): 28 s on 4 vCPUs (AMD EPYC).", "r²SCAN single point, 10 runs: from 8 s (28 atoms, 72 k-points, light settings) to 2.3 min (56 atoms, 36 k-points, spin-polarised, light settings) on 16 vCPUs (AMD EPYC), summing to 7.4 min.", "r²SCAN relaxation (28 atoms, 100 k-points, spin-polarised, 4 steps): 49 s on 16 vCPUs (AMD EPYC).", "r²SCAN single point with band energies (28 atoms, 100 k-points, bands at 161 k-points): 28 s on 16 vCPUs (AMD EPYC).", "Together these used 2.4 vCPU-hours."]}}